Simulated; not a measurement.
{"formula": "MgHfNi2Bi2", "space_group": "I-42d", "property": "effective masses", "method": {"name": "r²SCAN without spin–orbit coupling or phonons, as the bare bands' conductivity masses, averaged over each edge's carriers at 300 K", "program": "The DFT code and BoltzTraP2 26.3.1", "known_error": "We have no test on the edges of a gap that may lie between d levels, whose masses depend strongly on the functional."}, "notes": ["A carrier's mass is the harmonic mean over directions.", "The distance to the next band is the least at one k-point, among the states within 0.1 eV of the edge.", "Coordinates of k are in the reciprocal axes of the conventional cell.", "The remaining notes are on the crystal's structure and ground state.", "The ground state's two gaps alone don't show whether spin–orbit coupling has inverted the bands.", "Without spin–orbit coupling, the gap in r²SCAN of a compound of Pb, Bi or Po can be far wider than the real one, as it is in PbTe and Bi₂Te₃."], "caution": "Some of these results are doubtful; see the notes after them.", "structure": {"cell": {"a": 6.198, "c": 12.408}, "sites": [["Mg", "4a", 0, 0, 0], ["Hf", "4b", 0, 0, 0.5], ["Ni", "8d", 0.2671, 0.25, 0.125], ["Bi", "8c", 0, 0, 0.2448]], "relaxed_in": "r²SCAN", "starting_structure": "a calculated one from the Open Quantum Materials Database"}, "values": {"electron_mass_mₑ": 0.64, "electron_masses_by_direction_mₑ": {"in the ab plane": 0.51, "along c": 1.3}, "electron_density_of_states_mass_mₑ": 1.9, "effective_density_of_conduction_states_at_300_K_per_cm3": 6.3e+19, "conduction_bottom_at": "near k = (0, 0, 0.67)", "distance_to_the_next_conduction_band_eV": 0.0, "hole_mass_mₑ": 0.22, "hole_masses_by_direction_mₑ": {"in the ab plane": 0.32, "along c": 0.13}, "hole_density_of_states_mass_mₑ": 0.22, "effective_density_of_valence_states_at_300_K_per_cm3": 2.5e+18, "valence_top_at": "Γ", "distance_to_the_next_valence_band_eV": 0.15}, "ground_state": {"method": "r²SCAN", "program": "dft", "energy_above_hull_meV_per_atom": 0, "magnetic_order": "none"}, "notes_on_the_results": {"notes": ["Spin–orbit coupling may invert these bands, which would make these masses false."]}, "run_times": {"this_property": ["r²SCAN single point with band energies, 2 runs (12 atoms, 5×5×5 k-mesh): 20 s (bands at 1 k-point) and 35 s (bands at 30 k-points) on 4 vCPUs (AMD EPYC).", "r²SCAN single point with band energies, 5 runs (12 atoms, 5×5×5 k-mesh): from 25 s (bands at 152 k-points) to 46 s (bands at 252 k-points) on 16 vCPUs (AMD EPYC), summing to 2.8 min.", "BoltzTraP2, band interpolation and Boltzmann transport (12 atoms, 9 bands, 648 irreducible k-points): 13 s on 4 vCPUs (Intel Xeon).", "Together these used 49 vCPU-minutes."]}}